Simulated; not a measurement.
{"formula": "LiScSiO4", "space_group": "Pnma", "property": "electronic permittivity and Born charges", "method": {"name": "HSE06 perturbation theory, with the ions held, on the structure from r²SCAN", "program": "dft", "known_error": "In our tests of HSE06 on 19 crystals without moments, the electronic permittivity was typically 2% from the measured one, and at worst 35% too low."}, "notes": ["The indices and the reflectance, at normal incidence, hold well below the gap and above the vibrations, and the polarisability is by Clausius and Mossotti's relation. A single permittivity is a mean over directions, and the single index and the reflectance follow from the mean electronic permittivity. The principal indices are listed lowest first, and the birefringence is their spread.", "Tensors have x along a and y in the plane of a and b, and a Born tensor is that of the atom at its site's listed position, with a row for each direction of the field. An element's sites are numbered in the structure's order.", "The structure's stability wasn't tested in HSE06.", "The remaining notes are on the crystal's structure and ground state.", "The gap in r²SCAN is typically 20 to 30% too narrow, by our tests."], "values": {"electronic_permittivity": 3.08, "refractive_index": 1.75, "principal_refractive_indices": [1.733, 1.758, 1.774], "birefringence": 0.041, "reflectance_below_the_gap": 0.075, "electronic_polarisability_Å3_per_formula_unit": 7.3, "electronic_permittivity_tensor": [[3.15, 0, 0], [0, 3.09, 0], [0, 0, 3.0]], "born_charges_e": [{"site": "Li", "mean": 1.13, "tensor": [[1.1, -0.16, -0.04], [-0.12, 1.05, -0.07], [0, -0.11, 1.25]]}, {"site": "Sc", "mean": 3.73, "tensor": [[3.89, 0, -0.16], [0, 3.9, 0], [0.02, 0, 3.39]]}, {"site": "Si", "mean": 3.14, "tensor": [[3.35, 0, -0.22], [0, 3.03, 0], [0.16, 0, 3.05]]}, {"site": "O1", "mean": -1.99, "tensor": [[-2.96, 0, 0.14], [0, -1.46, 0], [0.2, 0, -1.55]]}, {"site": "O2", "mean": -1.92, "tensor": [[-1.91, 0, 0.47], [0, -1.39, 0], [0.45, 0, -2.45]]}, {"site": "O3", "mean": -2.05, "tensor": [[-1.73, 0.28, 0.27], [0.33, -2.57, 0.37], [0.3, 0.34, -1.84]]}]}, "structure": {"cell": {"a": 10.414, "b": 5.97, "c": 4.807}, "sites": [["Li", "4a", 0, 0, 0], ["Sc", "4c", 0.2256, 0.25, 0.4924], ["Si", "4c", 0.4094, 0.25, 0.9314], ["O", "4c", 0.0528, 0.25, 0.699], ["O", "4c", 0.4004, 0.25, 0.2646], ["O", "8d", 0.1679, 0.5393, 0.2824]], "relaxed_in": "r²SCAN", "starting_structure": "a measured one from the Crystallography Open Database"}, "ground_state": {"method": "r²SCAN", "program": "dft", "energy_above_hull_meV_per_atom": 0, "magnetic_order": "none"}, "run_times": {"this_property": ["HSE06 single point (28 atoms, 8 k-points): 11 s on 16 vCPUs (AMD EPYC).", "HSE06 DFPT permittivity and Born charges with their ground state (28 atoms, 8 k-points, further k-points of its own for the field's response): 50 s on 16 vCPUs (AMD EPYC).", "Together these used 16 vCPU-minutes."]}}